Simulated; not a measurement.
{"formula": "Rb2PtClF3", "space_group": "Amm2", "property": "electric field gradients and quadrupole couplings", "method": {"name": "r²SCAN", "program": "dft", "known_error": "In our tests on 74 crystals, 83 quadrupole couplings of various elements lay typically 10% from the measured ones, and within 25% four times in five, though small ones can be far off."}, "notes": ["The gradients are for atoms at rest. Vzz is the tensor's principal value of largest size. A coupling is the size of eQVzz/h, for the isotope's tabulated quadrupole moment Q (Stone, IAEA, INDC(NDS)-0833, 2021). A site's number counts its element's sites in the structure's order.", "Spin–orbit coupling is left out, which can move the gradients at and beside Pt. In our tests it moved some heavy elements' by next to nothing, and Bi's in Bi₂Se₃ by over half.", "The remaining notes are on the crystal's structure and ground state.", "In our tests on compounds of Rh, Ir, Pd, Pt or Au with oxygen or a halogen, the gap in r²SCAN was typically 30 to 50% narrower than HSE06's, which may itself be too wide.", "With spin–orbit coupling a gap in r²SCAN is usually too narrow, so it needn't be nearer the real one than the gap without."], "structure": {"cell": {"a": 3.874, "b": 9.842, "c": 8.251}, "sites": [["Rb", "4d", 0, 0.2189, 0], ["Pt", "2b", 0.5, 0, 0.2726], ["Cl", "2b", 0.5, 0, 0.5483], ["F", "2b", 0.5, 0, 0.0279], ["F", "4e", 0.5, 0.2019, 0.2649]], "relaxed_in": "r²SCAN", "starting_structure": "a calculated one from the Open Quantum Materials Database"}, "values": {"sites": {"Rb": {"Vzz_1e21_V_per_m2": 3.03, "asymmetry": 0.29, "isotope": "87Rb", "quadrupole_coupling_size_MHz": 9.78, "highest_NQR_line_MHz": 4.96}, "Pt": {"Vzz_1e21_V_per_m2": null}, "Cl": {"Vzz_1e21_V_per_m2": 21.2, "asymmetry": 0.02, "Vzz_axis": "along c (towards a neighbouring Pt)", "isotope": "35Cl", "quadrupole_coupling_size_MHz": 41.9, "highest_NQR_line_MHz": 20.9}, "F1": {"Vzz_1e21_V_per_m2": 14.6, "asymmetry": 0.03}, "F2": {"Vzz_1e21_V_per_m2": 16.3, "asymmetry": 0.05}}}, "ground_state": {"method": "r²SCAN", "program": "dft", "energy_above_hull_meV_per_atom": 37, "magnetic_order": "none"}, "notes_on_the_results": {"notes": ["In 10²¹ V/m², Vzz comes out as −20.9 (asymmetry 0.74) at Pt. That isn't given as a value, since it's what is left of large parts that cancel, on which our codes have disagreed.", "By Löwdin's projections, Cl's p orbital along the axis of Vzz holds 1.59 electrons, and the two across it 1.96 each on average. These counts move charge from anions to cations, so they compare only between sites with like neighbours, and to about 0.03 electron. In our tests such counts followed large changes of a gradient, but not always those of about 10%."]}, "run_times": {"this_property": ["r²SCAN single point with electric field gradients (7 atoms, 252 k-points): 7 s on 4 vCPUs (AMD EPYC).", "r²SCAN single point (7 atoms, 252 k-points): 26 s on 4 vCPUs (Intel Xeon).", "Together these used 2.2 vCPU-minutes."]}}